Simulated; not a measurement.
{"formula": "Bi6Cu3S10I", "space_group": "Pnma", "property": "relaxed structure and ground state", "method": {"name": "PBE", "program": "VASP 6.6.1", "in_general": "The crystal is relaxed with density functional theory in VASP, a plane-wave PAW code, using PBE, a GGA functional, with spin. DFT starts from a learned potential's guess (PET-MAD or PET-OMat) where that lies near the starting structure, and from the starting structure too where the guess goes far. A few collinear magnetic orders are tried wherever a moment survives, and the relaxation keeps the starting symmetry unless such an order lowers it. All this is at 0 K, for perfectly ordered crystals, without zero-point energy, spin–orbit coupling, a Hubbard U or long-range dispersion forces. VASP gives the energies, forces and stresses, and our own optimiser moves the atoms and the cell, with the stress corrected for the finite cutoff.", "caveats": ["Spin–orbit coupling, which is left out, may narrow or close this gap. In our tests on 266 insulators with bismuth, pooled over methods from PBE and r²SCAN to hybrids and G₀W₀, it took 0.45 eV off the gap in the median, and up to 1.7."]}, "values": {"volume_Å3_per_atom": 24.68, "density_g_per_cm3": 6.37, "formation_energy_eV_per_atom": -0.314, "band_gap_eV": 0.55, "least_direct_gap_eV": 0.55, "magnetic_order": "none"}, "structure": {"cell": {"a": 17.716, "b": 4.032, "c": 27.634}, "sites": [["Bi", "4c", 0.0121, 0.25, 0.1482], ["Bi", "4c", 0.1367, 0.25, 0.7421], ["Bi", "4c", 0.2425, 0.25, 0.3454], ["Bi", "4c", 0.3405, 0.25, 0.0745], ["Bi", "4c", 0.4016, 0.25, 0.5076], ["Bi", "4c", 0.4539, 0.25, 0.9378], ["Cu", "4c", 0.0529, 0.25, 0.3116], ["Cu", "4c", 0.3168, 0.25, 0.6146], ["Cu", "4c", 0.3427, 0.25, 0.7515], ["S", "4c", 0.0319, 0.25, 0.947], ["S", "4c", 0.0822, 0.25, 0.5123], ["S", "4c", 0.1337, 0.25, 0.0788], ["S", "4c", 0.1474, 0.25, 0.8376], ["S", "4c", 0.1945, 0.25, 0.6347], ["S", "4c", 0.2386, 0.25, 0.25], ["S", "4c", 0.3791, 0.25, 0.8312], ["S", "4c", 0.3999, 0.25, 0.6789], ["S", "4c", 0.4699, 0.25, 0.2515], ["S", "4c", 0.4793, 0.25, 0.1153], ["I", "4c", 0.2517, 0.25, 0.9551]], "relaxed_in": "PBE", "starting_structure": "a measured one from the Crystallography Open Database", "before_relaxation": {"space_group": "Pnma", "cell": {"a": 17.476, "b": 4.008, "c": 27.391}, "sites": [["Bi", "4c", 0.0088, 0.25, 0.1457], ["Bi", "4c", 0.136, 0.25, 0.7421], ["Bi", "4c", 0.2433, 0.25, 0.345], ["Bi", "4c", 0.336, 0.25, 0.0738], ["Bi", "4c", 0.3998, 0.25, 0.5067], ["Bi", "4c", 0.4566, 0.25, 0.9375], ["Cu", "4c", 0.0509, 0.25, 0.3115], ["Cu", "4c", 0.3174, 0.25, 0.6191], ["Cu", "4c", 0.3503, 0.25, 0.7523], ["S", "4c", 0.0297, 0.25, 0.9464], ["S", "4c", 0.0836, 0.25, 0.5116], ["S", "4c", 0.1372, 0.25, 0.0764], ["S", "4c", 0.1425, 0.25, 0.8371], ["S", "4c", 0.1929, 0.25, 0.635], ["S", "4c", 0.24, 0.25, 0.2498], ["S", "4c", 0.3757, 0.25, 0.834], ["S", "4c", 0.4068, 0.25, 0.679], ["S", "4c", 0.4705, 0.25, 0.2522], ["S", "4c", 0.4746, 0.25, 0.1147], ["I", "4c", 0.2506, 0.25, 0.9546]]}}, "measured": ["Measured at an unlisted temperature: a = 17.476 Å, b = 4.008 Å and c = 27.391 Å (Liang et al., Journal of Solid State Chemistry, 2015; COD 1561613). The relaxed volume is 2.9% larger. In the measured cell, the relaxed fractional coordinates put every atom within 0.14 Å of its measured place."], "notes_on_the_results": {"notes": ["Relaxed Bi₆Cu₃S₁₀I: space group Pnma, 80 atoms in the primitive cell, 24.68 Å³ per atom, 6.37 g/cm³", "Neighbours: Bi1 has 8 S (4 at 2.68 to 2.88 and 4 at 3.41 to 3.49 Å). Bi2 has 6 S at 2.65 to 3.14 Å [BiS₆ octahedron, uneven bonds, angles 80 to 108°]. Bi3 has 5 S (1 at 2.64, 2 at 2.81 and 2 at 2.98 Å), 3 Cu (1 at 3.49 and 2 at 3.62 Å) and 2 I at 3.64 Å. Bi4 has 5 S (2 at 2.69, 1 at 2.70 and 2 at 2.98 Å), 2 Cu at 3.61 Å and 1 I at 3.65 Å [1 more S at 3.67 Å]. Bi5 has 5 S (1 at 2.63, 2 at 2.87 and 2 at 2.89 Å), 1 Cu at 3.32 Å and 2 I at 3.68 Å. Bi6 has 6 S at 2.66 to 3.23 Å and 1 I at 3.61 Å. Cu1 and Cu3 have 4 S at 2.25 to 2.48 Å [CuS₄, with angles of 95 to 137°]. Cu2 has 4 S (1 at 2.24, 1 at 2.31 and 2 at 2.41 Å) and 1 Bi at 3.32 Å [CuS₄, with angles of 95, 113, 115 and 117°]. S1 has 5 Bi (1 at 2.63, 2 at 2.87 and 2 at 3.41 Å). S2 has 5 Bi (1 at 2.66, 2 at 2.95 and 2 at 2.98 Å). S3 has 2 Cu at 2.41 Å (113° apart) and 3 Bi (1 at 2.88 and 2 at 2.89 Å). S4 has 3 Bi (1 at 2.65 and 2 at 2.81 Å). S5 has 1 Cu at 2.24 Å and 3 Bi (2 at 2.69 and 1 at 3.14 Å). S6 has 2 Cu at 2.48 Å and 3 Bi (1 at 2.64 and 2 at 3.00 Å). S7 has 3 Cu (1 at 2.30 and 2 at 2.41 Å) and 3 Bi (2 at 2.98 and 1 at 3.23 Å). S8 has 2 Cu at 2.25 and 2.31 Å (114° apart) and 2 Bi at 2.68 Å. S9 and S10 have 1 Cu at 2.28 to 2.40 Å and 3 Bi at 2.70 to 2.87 Å. I has 6 Bi at 3.61 to 3.68 Å. The shortest Cu–Cu distance is 3.20 Å.", "Formation energy: −0.314 eV per atom, from rhombohedral Bi (space group R-3m), fcc Cu (space group Fm-3m), orthorhombic S₈ (space group Fddd) and solid I₂ (space group Cmce).", "Magnetism: no moments survive from a start with parallel spins.", "Band gap (PBE): 0.55 eV, direct, at Γ. Spin–orbit coupling, which is left out, may narrow or close this gap. In our tests on 266 insulators with bismuth, pooled over methods from PBE and r²SCAN to hybrids and G₀W₀, it took 0.45 eV off the gap in the median, and up to 1.7."]}, "run_times": {"this_calculation": ["The learned potential PET-MAD, first guess at the structure, which DFT may not use (80 atoms): 14 s on 4 vCPUs (AMD EPYC).", "VASP, PBE single point, 2 runs (80 atoms): 26 min (5 k-points, spin-polarised, light settings) and 96 min (32 k-points) on 32 vCPUs.", "The learned potential PET-OMat, finite-difference Hessian to precondition DFT's relaxation, 2 runs (80 atoms): 18 to 44 s each on 4 vCPUs.", "VASP, PBE relaxation, 2 runs (80 atoms): 3.1 h (12 k-points, 5 steps) and 3.6 h (8 k-points, 7 steps) on 32 vCPUs.", "VASP, PBE single point with band energies (80 atoms, 12 k-points, bands at 40 k-points): 3.7 h on 32 vCPUs (AMD EPYC).", "Together these used 397 vCPU-hours."]}}